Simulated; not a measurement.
{"formula": "Cu2WTe4", "space_group": "I-42m", "property": "spin–orbit splittings at the band edges", "method": {"name": "r²SCAN with spin–orbit coupling", "program": "dft", "known_error": "In our tests on 11 semiconductors with no atom heavier than tellurium, r²SCAN's split-off energies were typically 5% under the measured ones (in Carrier and Wei, arXiv:cond-mat/0403409), while its gaps are usually too narrow, and its spin splittings have had only one test against measurement (Sakano et al., arXiv:1205.3005)."}, "notes": ["The bands, and so the gap, were made self-consistent with spin–orbit coupling, with no atom moved.", "Coordinates of k are in the reciprocal axes of the conventional cell.", "The remaining notes are on the crystal's structure and ground state.", "r²SCAN+rVV10 puts Cu's and Ag's filled d levels too high, so such a compound's gap is typically 0.6 to 1.1 eV too narrow, and can close.", "With spin–orbit coupling a gap in r²SCAN+rVV10 is usually too narrow, so it needn't be nearer the real one than the gap without."], "structure": {"cell": {"a": 5.728, "c": 11.866}, "sites": [["Cu", "4c", 0, 0.5, 0], ["W", "2a", 0, 0, 0], ["Te", "8i", 0.2509, 0.2509, 0.1326]], "relaxed_in": "r²SCAN+rVV10", "starting_structure": "a calculated one from the Alexandria database"}, "values": {"r²SCAN_gap_without_the_coupling_eV": 0.78, "r²SCAN_gap_with_the_coupling_eV": 0.64, "valence_top_at": "near k = (0.51, 0.49, 0)", "conduction_bottom_at": "zone-boundary point k = (0, 0, 1)", "valence_spin_splitting_meV": 10, "valence_spin_splitting_coefficient_α_eV_Å": 0.31, "conduction_spin_splitting_meV": 0, "conduction_spin_splitting_coefficient_α_eV_Å": "under 0.05"}, "ground_state": {"method": "r²SCAN+rVV10", "program": "dft", "energy_above_hull_meV_per_atom": 34, "magnetic_order": "none"}, "notes_on_the_results": {"notes": ["Without the coupling, the conduction edge at the zone-boundary point k = (0, 0, 1) has three levels within 273 meV. With it, the second pair of levels there lies 188 meV higher than the first, and the third 335 meV higher. The closest fit to one threefold level has a split-off energy of 167 meV. That doesn't count as a value, since without the coupling another level lies 590 meV higher, and the coupling here may be strong enough to mingle the two.", "Without the coupling, the valence edge isn't a threefold level that lies clear of the other bands, so it gets no split-off energy.", "Spins at the valence edge: the band's two branches lie 10 meV apart. The edge lies 0.016 Å⁻¹ from the zone-boundary point k = (0.5, 0.5, 0), where time reversal makes them meet, and 2.6 meV higher than the band there. Near that point they part by 2αk, with a linear coefficient α of 0.31 eV Å along [1 −1 0] and next to nothing across it. The two branches carry next to no spin. What they have is about 7% of a full spin, and its share on one axis, 84%, doesn't count.", "Spins at the conduction edge: the band's two branches lie within 1 meV of each other. Near the zone-boundary point k = (0, 0, 1) they have no splitting that is linear in k, or one with a coefficient under 0.05 eV Å.", "The remaining notes are on the crystal's structure and ground state.", "An estimate puts this formula's other structure higher. It rests on a stored DFT result in the DFT code's r²SCAN+rVV10."]}, "run_times": {"this_property": ["r²SCAN single point, 2 runs (7 atoms): 8 s (75 k-points) and 13 s (200 k-points) on 4 vCPUs (AMD EPYC).", "r²SCAN single point with band energies, 2 runs (7 atoms, 147 k-points): 11 s (bands at 7 k-points) and 24 s (bands at 71 k-points) on 4 vCPUs (AMD EPYC).", "r²SCAN+SOC single point with band energies (7 atoms, 75 k-points, with a search for the band edges over many further k-points): 27 s on 16 vCPUs (AMD EPYC).", "Together these used 11 vCPU-minutes."]}}